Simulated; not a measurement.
{"material": "AlN with B on 20.8% of the cation sites, stress-free", "series": ["AlN with n B on cation sites, in a cell of 48 formula units, stress-free: the number n changes"], "method": "Plane-wave PAW DFT in our DFT code, with static nuclei, in a neutral periodic cell of 48 formula units, Al38B10N48. Structures were searched with the learned potential PET-MAD, which also proposed the steps, and relaxed on r²SCAN+rVV10's forces at the k-point (¼, ¼, ¼). Values in r²SCAN, PBEsol and LDA are each relaxed again in that functional, on its own lattice, and HSE06's are single points on the r²SCAN+rVV10 structures. Energies, gaps and charges are taken on four k-points that include Γ, after a search for lower electronic states, which also tries spin in the main method, and in the others if the gap is narrow. A gap is between the last filled and the first empty level there, a defect's included. The smooth cutoff is centred at 570 eV, or 510 eV in HSE06. The cell's size and c/a are free, and it keeps its hexagonal shape. The cations are in one fixed quasi-random arrangement. Coordinations are Hoppe's effective ones, with their weighted bond lengths. The dopants' and vacancies' sites aren't searched again in the reversed state, so it can differ in energy. Uniform reversal is a climbing elastic band on which the columns of atoms along c are held in step. The atoms are otherwise free. A barrier is its top over the starting state. That top wasn't tested for a second unstable direction, so a lower way may lie beside it. The polarisation is half the charge that a reversal moves along c, by Berry phases. Those phases, and the images' and the reversed state's energies, are at (¼, ¼, ¼). The steepest slope is the field along c at which the band's own path would run downhill throughout. Nothing is relaxed in a field, so it only estimates the intrinsic coercive field. Real films switch by nuclei and moving walls, at lower fields. The free path holds no atoms, and its barrier depends on the cell's size. It was searched with PET-MAD, on which its way between the saddles rests. The other methods have only the saddle that is highest in the main one.", "known_errors": ["The checks against measurements give mean differences, for r²SCAN+rVV10 unless another method is named. Our marks were set beforehand. A value's is in brackets, and changes between compositions or stresses have to be within 50% of their size, with 80% going the right way.", "The polarisation, against the remanent one of AlScN, AlBN, AlYN, AlGdN, GaScN and ZnMgO films: 7% off on 15 values (mark 10%); the changes are 37% off; 6 of 6 go the right way. This met our marks.", "The steepest slope of a uniform reversal's energy against its polarisation, in stress-free cells, against alloy films' coercive fields: 4.0 times as large on 9 values (mark 50%). This missed our marks. In clamped AlScN it's 6 times. Films switch by nuclei and moving walls.", "That slope's relative changes, against those of coercive fields: the changes are 39% off; 12 of 14 go the right way. This met our marks.", "Barriers have no measured values. Other dopants weren't checked, nor the effects of vacancies.", "VASP's r²SCAN+rVV10 differs by 1% on 6 barriers (of 228 meV per formula unit on average).", "In undoped crystals, on 24 barriers (of 409 meV per formula unit on average), the differences from the RPA are 3% for r²SCAN+rVV10, 4% for r²SCAN, 8% for PBEsol, 4% for LDA and 2% for HSE06.", "The free path is searched twice, the second time harder, and the lower sound one is kept. ", "Our DFT code warns that the Berry phases' mesh is coarse, but 2×2×4 k-points changed 7 polarisations by 0.2% at most.", "Another quasi-random arrangement of the dopants changed 12 uniform barriers by 4% on average, and 19 meV per formula unit at most."], "starting_state": {"r²SCAN+rVV10": {"a_A": 2.996, "c_A": 4.812, "c_over_a": 1.606, "mean_u": 0.3809, "least_and_most_buckling_of_a_column_A": [0.49, 0.81], "volume_per_cation_site_A3": 18.7, "by_element": {"Al": {"coordination": 4.0, "bond_A": 1.874, "bader_charge_e": 2.5}, "B": {"coordination": 3.9, "bond_A": 1.642, "bader_charge_e": 2.19}, "N": {"coordination": 3.6, "bond_A": 1.795, "bader_charge_e": -2.44}}}, "gap_eV": {"r²SCAN+rVV10": 5.02, "HSE06": 5.78}}, "uniform_reversal": {"by the layered hexagonal structure": {"motion": "Each buckled layer flattens, and buckles the other way.", "barrier_meV_per_formula_unit": {"r²SCAN+rVV10": 319.4, "r²SCAN": 319.7, "PBEsol": 301.4, "LDA": 310.7, "HSE06": 320.5}, "polarisation_uC_per_cm2": {"r²SCAN+rVV10": 145.8, "r²SCAN": 145.5, "PBEsol": 144.8, "LDA": 147.2}, "steepest_slope_as_a_field_there_and_back_MV_per_cm": {"r²SCAN+rVV10": [34.0, 33.3], "r²SCAN": [33.5, 33.0], "PBEsol": [35.1, 34.5], "LDA": [37.0, 36.3]}, "reversed_state's_energy_meV_per_formula_unit": {"r²SCAN+rVV10": 0.8, "r²SCAN": 0.9, "PBEsol": 0.4, "LDA": 0.3}, "r²SCAN+rVV10": {"anions'_mean_travel_against_the_cations_A": 1.146, "effective_charge_of_an_anion_over_that_travel_e": -2.97, "images": {"charge_switched_uC_per_cm2": [0.0, 2.3, 7.9, 23.1, 53.5, 95.4, 145.7, 197.2, 238.7, 267.9, 283.6, 289.3, 291.6], "energy_meV_per_formula_unit": [0.0, 8.9, 31.6, 89.8, 198.3, 291.8, 319.8, 290.3, 196.3, 92.1, 32.4, 10.4, 0.8], "largest_force_left_eV_per_A": 0.05}}, "top": {"r²SCAN+rVV10": {"a_A": 3.1, "c_A": 4.487, "c_over_a": 1.447, "mean_u": 0.4999, "least_and_most_buckling_of_a_column_A": [-0.01, 0.02], "volume_per_cation_site_A3": 18.67, "by_element": {"Al": {"coordination": 3.9, "bond_A": 1.885, "bader_charge_e": 2.52}, "B": {"coordination": 3.0, "bond_A": 1.541, "bader_charge_e": 2.25}, "N": {"coordination": 2.9, "bond_A": 1.732, "bader_charge_e": -2.46}}}, "gap_eV": {"r²SCAN+rVV10": 3.76, "HSE06": 4.51}}}}, "lowest_free_path_found": {"search": "PET-MAD relaxed 10 paths, towards 1 reversed state. The one that was kept, by its r²SCAN+rVV10 top, began as the route by the layered hexagonal structure, taken by single columns. It has 20 high summits in PET-MAD, of which r²SCAN+rVV10 refined 1.", "barrier_meV_per_formula_unit": {"r²SCAN+rVV10": 87.9, "r²SCAN": 84.0, "PBEsol": 86.1, "LDA": 90.1, "HSE06": 84.5}, "r²SCAN+rVV10": {"barrier_eV_per_cell": 4.22, "barrier_over_the_lowest_uniform_one": 0.28, "columns_at_the_top": {"under a fifth of the way": 9, "on their way": 1, "over four fifths of the way": 14}}, "top": {"r²SCAN+rVV10": {"a_A": 3.002, "c_A": 4.89, "c_over_a": 1.629, "mean_u": 0.5209, "least_and_most_buckling_of_a_column_A": [-0.71, 0.84], "volume_per_cation_site_A3": 19.08, "by_element": {"Al": {"coordination": 3.9, "bond_A": 1.869, "bader_charge_e": 2.5}, "B": {"coordination": 3.9, "bond_A": 1.64, "bader_charge_e": 2.2}, "N": {"coordination": 3.6, "bond_A": 1.791, "bader_charge_e": -2.44}}}, "gap_eV": {"r²SCAN+rVV10": 4.58, "HSE06": 5.33}}}, "changes": {"from": "AlN, stress-free", "the barrier to uniform reversal by the layered hexagonal structure, in meV per formula unit": {"r²SCAN+rVV10": 93.2, "r²SCAN": 84.9, "PBEsol": 106.9, "LDA": 116.6, "HSE06": 96.9, "methods_agree_on_the_sign": "yes"}, "the barrier on the lowest free path found, in meV per formula unit": {"r²SCAN+rVV10": -7.1, "r²SCAN": -7.4, "PBEsol": -6.4, "LDA": -5.9, "HSE06": -7.5, "methods_agree_on_the_sign": "yes"}, "the polarisation that reverses by the layered hexagonal structure, in μC/cm²": {"r²SCAN+rVV10": 10.8, "r²SCAN": 10.8, "PBEsol": 11.0, "LDA": 11.2, "methods_agree_on_the_sign": "yes"}}, "r²SCAN+rVV10_structure_at_the_top_by_the_layered_hexagonal_structure": {"cell_A": [[9.299, 0.0, 0.0], [0.0, 10.737, 0.0], [0.0, 0.0, 8.973]], "fractional_positions": {"Al": "0.9755 0.0016 0.9768; 0.1776 0.2470 0.9770; 0.9947 0.1766 0.2207; 0.1706 0.4238 0.2127; 0.0124 0.9989 0.4629; 0.1798 0.2465 0.4648; 0.0058 0.1649 0.7202; 0.1869 0.4231 0.7248; 0.9968 0.4935 0.9591; 0.1642 0.7345 0.9844; 0.9893 0.6594 0.2188; 0.1669 0.9122 0.1750; 0.0089 0.5003 0.4813; 0.1841 0.7448 0.4552; 0.0127 0.6696 0.7219; 0.1685 0.9090 0.7659; 0.3419 0.1590 0.2111; 0.5033 0.4229 0.2232; 0.4865 0.2591 0.4679; 0.3426 0.1703 0.7367; 0.3498 0.4912 0.9724; 0.5075 0.7589 0.9680; 0.4981 0.9106 0.2156; 0.4835 0.7388 0.4699; 0.4849 0.9170 0.7201; 0.8243 0.2486 0.9578; 0.6650 0.1778 0.2483; 0.6497 0.0028 0.4688; 0.8364 0.2595 0.4829; 0.6545 0.1755 0.6965; 0.8285 0.4170 0.7183; 0.6622 0.4917 0.9578; 0.8238 0.7569 0.9573; 0.8193 0.9138 0.2418; 0.6547 0.5031 0.4820; 0.8303 0.7466 0.4845; 0.6526 0.6637 0.7227; 0.8256 0.9244 0.6982", "B": "0.3859 0.0240 0.9717; 0.5146 0.2428 0.9816; 0.3257 0.9909 0.4693; 0.4942 0.4258 0.7179; 0.3440 0.6571 0.1765; 0.3372 0.5050 0.4613; 0.3420 0.6671 0.7616; 0.6589 0.0112 0.9708; 0.8331 0.4270 0.2208; 0.6716 0.6574 0.2170", "N": "0.9948 0.9971 0.2260; 0.1757 0.2500 0.2166; 0.0031 0.1728 0.4608; 0.1966 0.4239 0.4658; 0.0034 0.9965 0.7136; 0.1730 0.2522 0.7251; 0.9994 0.1692 0.9800; 0.1700 0.4163 0.9720; 0.9787 0.4855 0.2255; 0.1948 0.7347 0.2091; 0.0045 0.6719 0.4559; 0.1919 0.9206 0.4684; 0.0109 0.5012 0.7147; 0.1950 0.7338 0.7303; 0.9886 0.6605 0.9849; 0.1222 0.8965 0.9724; 0.3353 0.9960 0.1466; 0.4935 0.2532 0.2536; 0.3334 0.1317 0.4757; 0.4752 0.4357 0.4442; 0.3311 0.0040 0.7944; 0.4899 0.2830 0.6925; 0.3759 0.1736 0.9713; 0.5138 0.3813 0.9978; 0.3383 0.5193 0.1858; 0.5105 0.7265 0.2092; 0.3309 0.6368 0.4692; 0.4633 0.9161 0.4627; 0.3620 0.5071 0.7503; 0.4736 0.7467 0.7287; 0.3426 0.6685 0.9690; 0.5242 0.9408 0.9726; 0.6568 0.0061 0.2530; 0.8253 0.2839 0.2193; 0.6660 0.1783 0.4733; 0.8308 0.4266 0.5014; 0.6493 0.0030 0.6864; 0.8327 0.2426 0.7213; 0.6500 0.1578 0.9706; 0.8305 0.4149 0.9377; 0.6894 0.5129 0.2206; 0.8019 0.7395 0.2181; 0.6590 0.6714 0.5005; 0.8333 0.9165 0.4704; 0.6365 0.4863 0.7190; 0.8384 0.7526 0.7235; 0.6628 0.6615 0.9391; 0.7939 0.9370 0.9695"}}, "run_times": ["one route's r²SCAN+rVV10 relaxations and elastic bands in our DFT code, with starts and steps from PET-MAD (96 atoms): 783 s on 4 vCPUs (AMD EPYC).", "a search for paths with PET-MAD, and its r²SCAN+rVV10 saddles in our DFT code (96 atoms): 3,695 s on 8 vCPUs (AMD EPYC).", "a search for paths with PET-MAD, and its r²SCAN+rVV10 saddles in our DFT code (96 atoms): 5,024 s on 16 vCPUs (AMD EPYC).", "r²SCAN+rVV10 single points in our DFT code, with a search for lower electronic states and Bader charges (96 atoms): 204 s on 16 vCPUs (Intel Xeon).", "the phases, bands and saddle relaxed again in r²SCAN, in our DFT code, with steps from PET-MAD (96 atoms): 378 s on 8 vCPUs (AMD EPYC).", "r²SCAN single points in our DFT code, with a search for lower electronic states (96 atoms): 43 s on 16 vCPUs (AMD EPYC).", "the phases, bands and saddle relaxed again in PBEsol, in our DFT code, with steps from PET-MAD (96 atoms): 371 s on 8 vCPUs (AMD EPYC).", "PBEsol single points in our DFT code, with a search for lower electronic states (96 atoms): 35 s on 16 vCPUs (AMD EPYC).", "the phases, bands and saddle relaxed again in LDA, in our DFT code, with steps from PET-MAD (96 atoms): 439 s on 8 vCPUs (AMD EPYC).", "LDA single points in our DFT code, with a search for lower electronic states (96 atoms): 22 s on 16 vCPUs (AMD EPYC).", "HSE06 single points in our DFT code, with a search for lower electronic states (96 atoms): 25 s on one H200.", "r²SCAN+rVV10 single points in our DFT code, with a search for lower electronic states and Berry phases (96 atoms): 84 s on 8 vCPUs (AMD EPYC).", "r²SCAN single points in our DFT code, with a search for lower electronic states and Berry phases (96 atoms): 50 s on 16 vCPUs (AMD EPYC).", "PBEsol single points in our DFT code, with a search for lower electronic states and Berry phases (96 atoms): 58 s on 16 vCPUs (AMD EPYC).", "LDA single points in our DFT code, with a search for lower electronic states and Berry phases (96 atoms): 50 s on 16 vCPUs (AMD EPYC)."]}